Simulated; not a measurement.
{"formula": "MgHgS2", "space_group": "Cm", "property": "Seebeck coefficient against doping and temperature", "of": {"carriers": "electrons"}, "method": {"name": "Boltzmann equation at a constant relaxation time, on HSE06's bands with spin–orbit coupling, as our own script fitted them to its levels and r²SCAN's", "program": "The DFT code and BoltzTraP2 26.3.1", "known_error": "In our only tests with gaps over 1 eV in r²SCAN, on three oxides and TiCoSb, whose gaps reach 2.2 eV, it fell short of all 14 measured coefficients, typically by a third."}, "notes": ["BoltzTraP2 interpolated the bands from 407 k-points that symmetry leaves distinct, and misses further points near the edges by about 1 meV.", "Each mass is that of one parabolic band with as many electrons and the same conductivity or Seebeck coefficient.", "The values without an axis are for grains of all orientations side by side. In so low a symmetry the axes are the conductivity's principal ones, which are found anew at each doping and temperature.", "While one sign of carrier conducts, the coefficient depends on how the relaxation time changes with energy, and not on its length. The second set of values has scattering in proportion to the density of states, which in doped crystals missed measurements by more, nearly always falling short, and sometimes had the wrong sign.", "The highest power factor is sought among the dopings of 10¹⁷ to 10²¹ per cm³ that give the coefficient the carriers' own sign, and leave the Fermi level within 0.5 eV of the gap.", "Doping only moves the Fermi level in the static crystal's bands, which is crude at 10²¹ per cm³. Phonon drag and polarons are left out, and whether the crystal can be so doped or so heated isn't calculated.", "The remaining notes are on the crystal's structure and ground state.", "The gap in r²SCAN is typically 20 to 30% too narrow, by our tests."], "caution": "Some of these results are doubtful; see the notes after them.", "values": {"net_doping_per_cm3": [1e+18, 1e+19, 1e+20, 1e+21], "seebeck_coefficient_microvolt_per_K": {"300 K": [-295, -122, -33, null], "600 K": [-386, -198, -65, null], "900 K": [-442, -249, -95, null]}, "seebeck_coefficient_with_scattering_by_density_of_states_microvolt_per_K": {"300 K": [-245, -84, -13, null], "600 K": [-332, -148, -28, null], "900 K": [-384, -193, -46, null]}, "seebeck_coefficient_by_axis_microvolt_per_K": {"best conducting": {"300 K": [-295, -122, -33, null], "600 K": [-386, -198, -65, null], "900 K": [-442, -250, -96, null]}, "second": {"300 K": [-296, -123, -33, null], "600 K": [-387, -199, -66, null], "900 K": [-443, -250, -96, null]}, "third": {"300 K": [-294, -122, -32, null], "600 K": [-385, -197, -63, null], "900 K": [-440, -247, -92, null]}}, "conductivity_over_relaxation_time_1e18_per_ohm_m_s": {"300 K": [0.13, 1.2, 9.9, null], "600 K": [0.12, 1.2, 9.7, null], "900 K": [0.11, 1.1, 9.4, null]}, "conductivity_over_relaxation_time_by_axis_1e18_per_ohm_m_s": {"best conducting": {"300 K": [0.14, 1.4, 11, null], "600 K": [0.13, 1.3, 11, null], "900 K": [0.12, 1.2, 10, null]}, "second": {"300 K": [0.13, 1.2, 9.9, null], "600 K": [0.12, 1.2, 9.7, null], "900 K": [0.11, 1.1, 9.4, null]}, "third": {"300 K": [0.12, 1.1, 8.8, null], "600 K": [0.11, 1.1, 8.6, null], "900 K": [0.1, 0.99, 8.3, null]}}, "fermi_level_above_the_conduction_band_bottom_eV": {"300 K": [-0.02, 0.07, 0.32, null], "600 K": [-0.1, 0.04, 0.31, null], "900 K": [-0.2, -0.01, 0.29, null]}, "conductivity_mass_in_electron_masses": {"300 K": [0.22, 0.23, 0.28, null], "600 K": [0.23, 0.24, 0.29, null], "900 K": [0.25, 0.26, 0.3, null]}, "seebeck_mass_in_electron_masses": {"300 K": [0.21, 0.21, 0.23, null], "600 K": [0.22, 0.22, 0.24, null], "900 K": [0.22, 0.22, 0.24, null]}, "highest_power_factor_over_relaxation_time_1e10_W_per_m_K2_s": {"300 K": 1.8, "600 K": 5.0, "900 K": 9.0}, "doping_at_that_power_factor_per_cm3": {"300 K": 9e+18, "600 K": 2e+19, "900 K": 5e+19}, "seebeck_coefficient_at_that_power_factor_microvolt_per_K": {"300 K": -132, "600 K": -136, "900 K": -138}, "gap_of_these_bands_eV": 2.04}, "structure": {"cell": {"a": 13.597, "b": 4.113, "c": 7.047, "beta": 100.27}, "sites": [["Mg", "2a", 0, 0, 0], ["Mg", "2a", 0.2533, 0, 0.7495], ["Hg", "2a", 0.5029, 0, 0.5053], ["Hg", "2a", 0.7493, 0, 0.2364], ["S", "2a", 0.0709, 0, 0.7035], ["S", "2a", 0.3114, 0, 0.4403], ["S", "2a", 0.5571, 0, 0.1745], ["S", "2a", 0.8171, 0, 0.9194]], "relaxed_in": "r²SCAN", "starting_structure": "a calculated one from the Alexandria database"}, "ground_state": {"method": "r²SCAN", "program": "dft", "energy_above_hull_meV_per_atom": 36, "magnetic_order": "none"}, "notes_on_the_results": {"notes": ["The bands are r²SCAN's, corrected by a fit to HSE06's own levels at 55 k-points. Near the edges the fit misses a point that is left out of it by about 2 meV, on average.", "The bands have a gap of 2.04 eV, against a gap of 1.47 eV in r²SCAN with spin–orbit coupling.", "Within 0.3 eV of their bottom, the conduction bands have minima at Γ (one valley).", "A null Seebeck coefficient at one doping is where the Fermi level would lie over 0.5 eV beyond the gap, which wasn't calculated."]}, "run_times": {"this_property": ["r²SCAN+SOC single point with band energies, 8 runs (8 atoms, 60 k-points): from 11 s (bands at 7 k-points) to 38 s (bands at 161 k-points) on 16 vCPUs (Intel Xeon), summing to 2.9 min.", "Gaussian-process model of a hybrid's correction to the bands, 3 runs: 3 to 4 s each on 4 vCPUs (Intel Xeon), summing to 10 s.", "HSE06+SOC single point with band energies, 2 runs (8 atoms, 16 k-points, light settings): 2.9 min (bands at 20 k-points) and 3.7 min (bands at 28 k-points) on 16 vCPUs (Intel Xeon).", "BoltzTraP2, band interpolation and Boltzmann transport (8 atoms, 12 bands, 407 irreducible k-points): 29 s on 4 vCPUs (Intel Xeon).", "BoltzTraP2, band interpolation and search for valleys (8 atoms, 12 bands, 407 irreducible k-points): 26 s on 4 vCPUs (Intel Xeon).", "Together these used 2.6 vCPU-hours."]}}